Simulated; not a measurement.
{"formula": "CaSc3Fe", "space_group": "Pm-3m", "property": "magnetic ordering temperature, exchange couplings and magnons", "method": {"name": "r²SCAN linear response, with a classical Monte Carlo", "program": "The DFT code and UppASD 6.0.2"}, "notes": ["The spins are turned slightly, with all the electrons free to relax, and the energy is mapped on E = −Σ J e·e over pairs of unit vectors, so a positive J favours parallel spins.", "The Curie–Weiss temperature is much rougher than an ordering temperature, and can have the wrong sign where couplings compete.", "A coupling's neighbours are the number of such pairs that an atom of its first site has, on average.", "The remaining notes are on the crystal's structure and ground state.", "r²SCAN puts the magnetic metals Cr, Fe and Co too low in energy beside many of their compounds, so one that has been made can seem unstable, most of all where that element is among its competing phases.", "r²SCAN can give a metal moments that are too large, or that the real one lacks, and can choose the wrong order."], "caution": "Some of these results are doubtful; see the notes after them.", "structure": {"cell": {"a": 5.001}, "sites": [["Ca", "1a", 0, 0, 0], ["Sc", "3c", 0, 0.5, 0.5], ["Fe", "1b", 0.5, 0.5, 0.5]], "relaxed_in": "r²SCAN", "starting_structure": "a calculated one from the Alexandria database"}, "values": {"curie_temperature_K": 321, "mean_field_temperature_K": 381, "curie_weiss_temperature_K": 381, "model_keeps_the_order": true, "magnon_bandwidth_meV": 334, "mean_spins_by_hirshfeld_partitioning_μB": {"Fe": 0.95}, "chief_couplings": [{"pair": "Fe–Fe", "distance_Å": 5.0, "neighbours": 6, "J_meV": 10.2}, {"pair": "Fe–Fe", "distance_Å": 7.07, "neighbours": 12, "J_meV": 1.6}, {"pair": "Fe–Fe", "distance_Å": 8.66, "neighbours": 8, "J_meV": 1.6}, {"pair": "Fe–Fe", "distance_Å": 11.18, "neighbours": 24, "J_meV": 0.14}, {"pair": "Fe–Fe", "distance_Å": 12.25, "neighbours": 24, "J_meV": -0.21}]}, "ground_state": {"method": "r²SCAN", "program": "dft", "energy_above_hull_meV_per_atom": 179, "magnetic_order": "ferrimagnetic"}, "notes_on_the_results": {"notes": ["In this calculation it is a metal. The moment on Sc (0.33 μB) counts as induced, and not as a spin. Induced moments are by Hirshfeld's partitioning. The spins of Fe are given the atoms' own moments, by Hirshfeld's partitioning, since the DFT code's figure for the moment that turns with each is much smaller, or of the other sign. The magnons depend on that choice, and are rough.", "All of one atom's couplings add up to: Fe +98.5 meV. The model fades them out between 12 and 24 Å, and each sum is of the faded ones, though the chief couplings are given whole.", "In the model this order is stable against every small turn, so no spiral, canting or other order lies lower.", "Moments this small change their size as they turn, which the model leaves out, so the temperatures may be wrong by a factor of two or more.", "The magnons are from linear spin-wave theory without anisotropy, and the stiffness D of ħω = Dq² is 12100 meV Å². That is an exchange stiffness A of 4.8 pJ/m. The stiffness is for the crystal's own net moment, which is 0.13 times the sum of the model's spins. With the two so far apart, neither stiffness is given as a value. The higher magnons would be broadened by the electrons' spin flips. The model holds these small moments at a fixed size, so its magnons may be far off.", "The response is on a k-mesh of 686 points, with a smearing of 0.1 eV.", "A metal's distant couplings converge slowly. In our test on 142 metals of up to 16 atoms, by the force theorem, a k-mesh 1.5 times as fine, with the couplings faded out by 36 Å, changed the mean-field temperature by a median 1%. It changed those stiffnesses and magnon speeds that we would give as values by a median 3%, and one in ten by over 14%, and it reversed the order's stability against small turns in 9 of the metals."]}, "run_times": {"this_property": ["r²SCAN single point (5 atoms, 128 k-points, spin-polarised, light settings): 13 s on 4 vCPUs (Intel Xeon).", "r²SCAN single point with exchange couplings (5 atoms, 686 k-points, spin-polarised): 6.2 min on 4 vCPUs (Intel Xeon).", "UppASD, classical Heisenberg Monte Carlo temperature scan with the model's ground state and spin waves (1 spin and 230 couplings per cell, supercells of some thousands of spins): 5.1 min on 2 vCPUs (AMD EPYC).", "Together these used 36 vCPU-minutes."]}}